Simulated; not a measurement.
{"formula": "PrZn3P3", "space_group": "P6_3/mmc", "property": "elastic stiffness", "method": {"name": "r²SCAN, from the stresses under small strains with the atoms relaxed, at 0 K", "program": "our DFT code", "known_error": "In our tests of r²SCAN on semiconductors and insulators without moments, the bulk modulus was typically 6% from the measured one (167 crystals), and the shear modulus 4%, mostly too high (57). The strained cells have tetrahedra with Blöchl's correction."}, "notes": ["The remaining notes are on the crystal's structure and ground state.", "Pr is calculated as trivalent, with its 4f electrons held in the core, so their moment and levels are left out. Its PAW file is pslibrary's, regenerated with an added f projector that was set by agreement with VASP."], "caution": "Some of these results are doubtful; see the notes after them.", "values": {"bulk_modulus_GPa": null, "shear_modulus_GPa": null, "young_modulus_GPa": null, "poisson_ratio": null, "elastically_stable": null, "elastic_constants_GPa": null, "density_g_per_cm3": 5.04}, "structure": {"cell": {"a": 4.032, "c": 20.11}, "sites": [["Pr", "2a", 0, 0, 0], ["Zn", "2c", "1/3", "2/3", 0.25], ["Zn", "4f", "1/3", "2/3", 0.6308], ["P", "2d", "1/3", "2/3", 0.75], ["P", "4f", "1/3", "2/3", 0.0895]], "relaxed_in": "r²SCAN", "starting_structure": "a measured one from the Crystallography Open Database"}, "ground_state": {"method": "r²SCAN", "program": "our DFT code", "energy_above_hull_meV_per_atom": 0, "magnetic_order_without_4f_moments": "none"}, "notes_on_the_results": {"notes": ["A strain of about 1% moves atoms by up to 0.29 Å, too far for the stresses to be taken as linear in it, so there are no reliable elastic constants. The crystal is very soft along that motion, or unstable. Atoms of the site P1, counting that element's sites in the structure's order, move furthest, one of them roughly along [1−10], under the strain ε₁ = −0.3%, ε₂ = −0.7%, ε₄ = −0.8%, ε₅ = +1.3%, ε₆ = −0.9% (x along a and y in the plane of a and b).", "A linear fit to the stresses all the same gives, in GPa, C₁₁ = 153, C₁₂ = 64.5, C₁₃ = 31.0, C₃₃ = 148, C₄₄ = 38.4 (atoms relaxed under strains of about 1%, x along a and y in the plane of a and b). Hill's mean of those gives a bulk modulus of 78.3 GPa and a shear modulus of 45.2 GPa. These numbers may be far off, and don't count as results.", "The remaining notes are on the crystal's structure and ground state.", "In r²SCAN, a gap as narrow as this crystal's is often half the real one, or less."]}, "run_times": {"this_property": ["Our DFT code, r²SCAN relaxation in a fixed cell for the elastic constants, 4 runs (14 atoms, 1,156 k-points): from 19 s (4 steps) to 2.1 min (7 steps) on 16 vCPUs (AMD EPYC), summing to 4.2 min."]}}